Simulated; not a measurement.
{"formula": "AgAu4", "space_group": "I4/m", "property": "optical response and colour of a metal", "method": {"name": "r²SCAN", "program": "dft", "known_error": "In our tests on 21 metals, its reflectance near 633 nm missed the measured one by 4 percentage points in the median, but by 19 to 28 in copper, TiN and AuAl₂, and in an earlier test by 38 in VN."}, "notes": ["The spectrum is that of independent particles, without local fields or spin–orbit coupling. The free electrons' damping isn't calculated, but taken as 0.1 eV. The transitions between bands are smeared by 0.1 eV, and their lifetimes, which would smooth peaks and dips, are left out.", "A reflectance is a flat surface's at normal incidence, and the colour is that of its mirror reflection in daylight. They and ε are means over polarisations. The film is free-standing and has that mean ε, and the sunlight is AM1.5G. The sphere is far smaller than the wavelength, and a value for a range is a mean over photon energy.", "r²SCAN puts the filled d bands of Ag and Au too high, so any transitions from them begin too low, in a true metal by some tenths of an eV.", "The lowest plasmon is taken as the first energy at which ε₁ rises through zero with an ε₂ under 2, or under 5 if that zero is sharp."], "structure": {"cell": {"a": 6.509, "c": 4.124}, "sites": [["Ag", "2a", 0, 0, 0], ["Au", "8h", 0.2004, 0.3997, 0]], "relaxed_in": "r²SCAN", "starting_structure": "a calculated one from the Alexandria database"}, "values": {"unscreened_plasma_energy_of_free_electrons_eV": 8.16, "least_unscreened_plasma_energy_over_polarisations_eV": 8.05, "polarisation_of_plasmon_and_onset": "none, as they are those of the mean ε", "lowest_plasmon_eV": null, "interband_onset_eV": null, "reflectance_percent": {"450 nm": 42, "550 nm": 69, "633 nm": 92, "650 nm": 93}, "permittivity_at_633_nm": {"ε1": -13, "ε2": 2.1}, "interband_ε2": {"0.5 eV": 80, "0.75 eV": 21, "1 eV": 8.0, "1.25 eV": 4.0, "1.5 eV": 2.4, "2 eV": 1.2, "3 eV": 7.0, "5 eV": 4.4}, "plasmonic_quality_−ε1/ε2_at_633_nm": 6.1, "colour_CIELAB": {"L*": 87, "a*": 13, "b*": 27, "C*": 30}, "sunlight_absorbed_by_an_opaque_piece_percent": 19, "daylight_through_a_10_nm_film_percent": 62, "width_of_hyperbolic_range_eV": 0.0, "absorption_of_a_small_sphere_in_water_um2_per_um3": {"400 to 700 nm": 34, "700 to 1350 nm": 0.83}, "mean_interband_ε2_from_800_to_2500_nm": 17}, "ground_state": {"method": "r²SCAN", "program": "dft", "energy_above_hull_meV_per_atom": 4, "magnetic_order": "none"}, "notes_on_the_results": {"notes": ["The free electrons' plasma energy is 8.16 eV (8.2 across c and 8.1 along c). The mean ε₁ first rises through zero at 5.43 eV, but with an ε₂ of 3.9 that is too damped to count as a plasmon. With such a loss a zero counts only if its width is under a fifth of its energy, and this one's width is 4.38 eV. The mean ε has no plasmon up to 21 eV.", "Up to 8 eV, the mean ε₂ of the transitions between bands has a local peak of 7.2 at 3.7 eV. It is already over 1 at 0.3 eV, the lowest energy that is looked at, so no onset is given.", "Between 0.5 and 5 eV, a small sphere of it in water absorbs with its most prominent peak at 2.28 eV, where its cross-section for each volume is 67 μm² per μm³ and ε is −4.4 + 3.3i. By 5 eV that cross-section has risen further, to 82. The sphere's plasmon needs ε₁ near −3.5 and a small ε₂."]}, "run_times": {"this_property": ["r²SCAN single point with independent-particle optics (5 atoms, 768 k-points, 27 empty bands): 9.8 min on 4 vCPUs (AMD EPYC)."]}}